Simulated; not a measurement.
{"formula": "LaFe9Si4", "space_group": "I4/mcm", "property": "dilute substitutional solute", "of": {"solute": "B", "on_the_site_of": "Si"}, "method": {"name": "r²SCAN supercell, relaxed in a fixed cell and corrected for its strain", "program": "dft", "known_error": "In pure non-magnetic metals, plain r²SCAN missed 22 measured heats of solution by 0.13 eV on average and up to 0.5, 32 changes of volume by 0.6 Å³ and up to 3.8, with transition metals' the worst, and 18 bindings with a vacancy by 0.07 eV and up to 0.2, and all three heats at saturation were 0.3 to 0.7 eV too high; no compound was checked; no magnet was checked in this functional."}, "notes": ["One atom of B took the place of one of Si in a ferromagnetic supercell of 56 atoms that repeats every 8.2 Å, and the atoms were relaxed in the fixed cell.", "The remaining notes are on the crystal's structure and ground state.", "r²SCAN puts the magnetic metals Cr, Fe and Co too low in energy beside many of their compounds, so one that has been made can seem unstable, most of all where that element is among its competing phases.", "r²SCAN can give a metal moments that are too large, or that the real one lacks, and can choose the wrong order."], "values": {"replaces": "Si", "heat_of_solution_from_its_element_eV": 1.01, "chemical_potential_of_the_replaced_atom_for_that_heat_from_its_element_eV": -0.76, "heat_of_solution_at_saturation_eV": 1.67, "change_of_volume_Å3_per_solute_atom": -7.6, "solute_moment_μB": -0.2}, "structure": {"cell": {"a": 8.052, "c": 11.68}, "sites": [["La", "4a", 0, 0, 0.25], ["Fe", "4d", 0, 0.5, 0], ["Fe", "16k", 0.0635, 0.2029, 0], ["Fe", "16l", 0.1148, 0.6148, 0.3219], ["Si", "16l", 0.1786, 0.6786, 0.1201]], "relaxed_in": "r²SCAN", "starting_structure": "a calculated one from the Materials Project"}, "ground_state": {"method": "r²SCAN", "program": "dft", "energy_above_hull_meV_per_atom": 33, "magnetic_order": "ferromagnetic"}, "notes_on_the_results": {"notes": ["Its heat of solution on Si is 1.01 eV, counted from α-rhombohedral B (space group R-3m). By these energies the host lies above a mixture of other phases, and so can't grow in equilibrium. The conditions that those would set stand in for its growth, and of them the one that favours the solute most is taken, with a chemical potential, counted from the element at 0 K, of −0.76 eV for Si, in equilibrium with solid Fe₃Si from our own calculations and solid Fe₁₃Si₂ (structure by analogy). At saturation the heat on Si is 1.67 eV, with chemical potentials, counted from the elements at 0 K, of −0.66 eV for B and −0.76 eV for Si, in equilibrium with solid Fe₃Si from our own calculations, solid Fe₁₃Si₂ (structure by analogy) and solid Fe₆Si₂B (structure by analogy). That heat depends on how stable solid Fe₃Si, solid Fe₁₃Si₂ and solid Fe₆Si₂B really are, for which only a predicted structure was used. The higher the heat at saturation, the less dissolves there. The other elements' sites weren't calculated, and may be cheaper. The host lies 33 meV per atom above its competing phases of other formulas, and is taken as level with them for the chemical potentials, which is a convention: setting them by the host and some of those phases could move a heat by many times that much.", "Relaxing moves the nearest atoms: 9 Fe by between 0.22 Å inwards and 0.01 Å outwards; 1 Si by 0.03 Å outwards. The B ends 0.11 Å off the site, and as nearest neighbours has 9 Fe at 2.28 to 2.56 Å and 1 Si at 2.83 Å. By the cell's stress and the host's bulk modulus, each atom of B would shrink the crystal by 7.6 Å³, or 56% of a mean atom's volume. For the fixed cell's strain, 0.02 eV has been taken off its energy there. The B has a moment of 0.20 μB, against the host's. It changes the crystal's net moment by +0.57 μB.", "No site between the atoms was calculated, and B usually prefers one in a metal. The cell was relaxed again after the B had been pushed 0.3 Å off its place, so that no symmetry could hold it. That gained no more than 0.02 eV. A lower form may still have been missed. Zero-point motion and the entropy of vibrations are left out."]}, "run_times": {"this_property": ["Choice of a supercell: 1 s on 16 vCPUs (AMD EPYC).", "r²SCAN single point, 4 runs (spin-polarised): from 63 s (28 atoms, 384 k-points) to 6.0 min (56 atoms, 192 k-points) on 16 vCPUs, summing to 10 min.", "r²SCAN relaxation in a fixed cell, 3 runs (56 atoms, 32 k-points, spin-polarised): from 2.6 min (4 steps) to 4.7 min (6 steps) on 16 vCPUs (Intel Xeon), summing to 12 min.", "Together these used 5.9 vCPU-hours.", "Its runs, timed or not, include those on the perfect crystal, but not any shared ones behind its elements' energies and its competing phases."]}}